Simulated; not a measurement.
{"formula": "CaPdAu6", "space_group": "P4/mmm", "property": "relaxed structure and formation energy", "method": {"name": "r²SCAN", "program": "dft", "known_error": "On alloys and other crystals with few anions or none in our tests, it missed measured formation enthalpies by 0.05 eV per atom and volumes by 1.5% on average. Its competing phases and elements may have used any of our builds. Put on one zero, their energies agreed within 0.13 meV per atom in nine of ten, but about one magnetic run in fifty ended in another state."}, "notes": ["A learned potential took the relaxation's first steps, and DFT finished it. No distortion of lower symmetry was looked for, except any that an order of spins or orbitals brings, so the crystal may be unstable against one.", "The values with spin–orbit coupling rest on a further run, with no atom moved. All the others leave it out.", "The hull is built from a list of measured and predicted phases of these elements, in the same method. Most of those were relaxed by a learned potential and then loosely by DFT, which in a few left the potential's cell as it was.", "In our tests the cohesive energies of 22 transition metals missed by 0.4 eV per atom on average, and a compound carries its elements' errors in proportion.", "The states at the Fermi level are averaged over about 0.1 eV.", "A label such as Au1 counts that element's sites, in the structure's order.", "The formation energy is relative to fcc Ca, fcc Pd (ferromagnetic in r²SCAN, unlike the real metal; the moments lower that metal by about 10 meV per Pd atom) and fcc Au.", "Our list of phases has no other structure of this formula, so none was compared."], "values": {"formation_energy_eV_per_atom": -0.299, "energy_above_hull_meV_per_atom": 79, "cohesive_energy_eV_per_atom": 3.64, "band_gap_eV": 0.0, "states_at_fermi_level_per_eV_per_atom": 0.35, "unenhanced_sommerfeld_coefficient_mJ_per_K2_per_mol_of_atoms": 0.82, "density_g_per_cm3": 15.23, "volume_Å3_per_atom": 18.1, "magnetic_order": "none", "formation_energy_with_spin_orbit_eV_per_atom": -0.299, "band_gap_with_spin_orbit_eV": 0.0, "states_at_fermi_level_with_spin_orbit_per_eV_per_atom": 0.36, "dimensions_of_bonding": 3, "is_polar": false, "nearest_neighbours_Å": {"Au–Au": 2.85, "Pd–Au": 2.91, "Ca–Au": 2.94}, "neighbours": {"Ca": "12 Au (4 at 2.94 and 8 at 3.00 Å) [cuboctahedron]", "Pd": "12 Au (8 at 2.91 and 4 at 2.94 Å) [cuboctahedron]", "Au1": "2 Ca at 2.94 Å, 2 Pd at 2.94 Å and 8 Au at 2.95 Å [cuboctahedron]", "Au2": "8 Au (2 at 2.85, 4 at 2.95 and 2 at 3.02 Å), 2 Pd at 2.91 Å and 2 Ca at 3.00 Å [cuboctahedron]"}, "lowest_mixture_of_other_formulas": [{"formula": "CaPdAu5", "space_group": "I-4m2", "share_of_atoms": 0.636, "formation_energy_eV_per_atom": -0.429, "structure_is_by_analogy": true}, {"formula": "CaAu6", "space_group": "C2/c", "share_of_atoms": 0.239, "formation_energy_eV_per_atom": -0.388, "structure_is_from": "OQMD"}, {"formula": "Pd3Au8", "space_group": "C2/m", "share_of_atoms": 0.125, "formation_energy_eV_per_atom": -0.099, "structure_is_from": "Alexandria"}], "energy_above_that_mixture_meV_per_atom": 79}, "structure": {"cell": {"a": 5.875, "c": 4.196}, "sites": [["Ca", "1a", 0, 0, 0], ["Pd", "1c", 0.5, 0.5, 0], ["Au", "2f", 0, 0.5, 0], ["Au", "4k", 0.2574, 0.2574, 0.5]], "relaxed_in": "r²SCAN", "before_relaxation": {"source": "a calculated one from the Alexandria database", "space_group": "P4/mmm", "cell": {"a": 5.983, "c": 4.171}, "sites": [["Ca", "1a", 0, 0, 0], ["Pd", "1c", 0.5, 0.5, 0], ["Au", "2f", 0, 0.5, 0], ["Au", "4k", 0.2577, 0.2577, 0.5]]}}, "notes_on_the_results": {"notes": ["No lower state came from starting with parallel spins."]}, "run_times": {"relaxation_and_ground_state": ["The learned potential PET-MAD, first guess at the structure, which DFT may not use (8 atoms): 13 s on 4 vCPUs (AMD EPYC).", "r²SCAN single point, 5 runs (8 atoms): from 7 s (216 k-points, light settings) to 20 s (216 k-points, spin-polarised, light settings) on 4 vCPUs (Intel Xeon), summing to 73 s.", "r²SCAN relaxation (8 atoms, 250 k-points, 6 steps): 28 s on 4 vCPUs (Intel Xeon).", "r²SCAN single point with band energies (8 atoms, 300 k-points, bands at 163 k-points): 25 s on 4 vCPUs (Intel Xeon).", "r²SCAN single point with density of states (8 atoms, 175 k-points, 1,400-point k-mesh for the density of states): 16 s on 4 vCPUs (Intel Xeon).", "r²SCAN+SOC single point with density of states (8 atoms, 175 k-points, 1,400-point k-mesh for the density of states): 17 s on 16 vCPUs (AMD EPYC).", "Together these used 15 vCPU-minutes."]}}